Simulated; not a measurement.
{"formula": "LiZnPSe4", "space_group": "I-4", "property": "refractive index and optical absorption", "method": {"name": "r²SCAN+rVV10 by independent particles, moved to HSE06's gap, without excitons, local fields, phonons or spin–orbit coupling", "program": "dft", "known_error": "In our tests on 54 crystals with direct gaps over 1.2 eV, it missed the refractive index measured below the gap by 3% on average, while Abbe numbers were about a quarter too high, and absorption near the edge was often only half the measured."}, "notes": ["Local fields, which are strong in a molecule or a molecular ion, would lower the index most along its bonds, and can halve the birefringence.", "The onsets share the error of HSE06's gap. In our tests on 150 semiconductors to which it gave 1 to 4 eV, HSE06 missed the measured gap by 0.3 eV on average, and was up to about 1 eV too narrow in ionic ones.", "Coordinates of k are in the reciprocal axes of the conventional cell.", "The remaining notes are on the crystal's structure and ground state.", "The gap in r²SCAN+rVV10 is typically 20 to 30% too narrow, by our tests."], "structure": {"cell": {"a": 6.021, "c": 9.38}, "sites": [["Li", "2a", 0, 0, 0], ["Zn", "2b", 0, 0, 0.5], ["P", "2c", 0, 0.5, 0.25], ["Se", "8g", 0.2213, 0.2666, 0.3647]], "relaxed_in": "r²SCAN+rVV10", "starting_structure": "a calculated one, made by putting other elements into a structure from the Materials Project or the Crystallography Open Database and relaxing it with the learned potential PET-OMat"}, "values": {"refractive_index_at_long_wavelengths": 2.39, "electronic_permittivity": 5.73, "refractive_index_at_589_nm": 2.54, "refractive_index_at_589_nm_by_polarisation": {"across c": 2.58, "along c": 2.46}, "birefringence_at_long_wavelengths": 0.109, "birefringence_at_589_nm": 0.115, "abbe_number": 12, "onset_of_direct_absorption_at_1_per_μm_eV": 3.16, "onset_above_band_gap_eV": 0.55, "onset_of_direct_absorption_at_10_per_μm_eV": 3.55, "direct_absorption_at_589_nm_per_μm": 0, "efficiency_of_an_ideal_solar_cell_0.5_μm_thick_by_direct_absorption_percent": 2.7}, "ground_state": {"method": "r²SCAN+rVV10", "program": "dft", "energy_above_hull_meV_per_atom": 23, "magnetic_order": "none"}, "notes_on_the_results": {"notes": ["Every transition is moved up by 0.66 eV, which makes the least direct gap 3.06 eV, as in HSE06. The band gap in HSE06 is 2.60 eV, and without phonons nothing is absorbed between the two.", "The transition across r²SCAN+rVV10's least direct gap, at the zone-boundary point k = (0.5, 0.5, 0), is weak: its Kane energy 2|p|²/m is 0.19 eV, as a mean over polarisations (0.29 across c and 0.00 along c). The first transition at that point whose mean Kane energy is 1 eV or more lies 0.73 eV higher.", "The polarisations' onsets lie close together: their spread, from where one reaches 1 per μm to where all do, is 0.03 eV.", "Up to 10 eV, the mean ε₂, smoothed by 0.1 eV, has peaks of 9.9 at 5.1 eV and 7.0 at 8.7 eV.", "Sunlight (AM1.5G) offers 5.0 mA/cm² above the band gap of 2.60 eV, of which a film 500 nm thick on a mirror, with no reflection at its front, absorbs 1.3 by direct transitions. With only the radiative loss of a perfect absorber with that gap, a film's efficiency would be 2.7%. With so indirect a gap a real film also absorbs with a phonon's help, as silicon does, and could be far more efficient."]}, "run_times": {"this_property": ["HSE06 single point with band energies (7 atoms, 4×4×4 k-mesh, bands at 2 k-points): 23 s on 16 vCPUs (Intel Xeon).", "r²SCAN+rVV10 single point with independent-particle optics (7 atoms, 5×5×5 k-mesh, 74 bands, k·p interpolation between the k-points): 35 s on 4 vCPUs (Intel Xeon).", "r²SCAN+rVV10 single point with independent-particle optics (7 atoms, 5×5×5 k-mesh, 1 k-point for the optics, 13 empty bands): 35 s on 4 vCPUs (Intel Xeon).", "Together these used 11 vCPU-minutes."]}}